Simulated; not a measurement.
{"formula": "Tl2YbP2S7", "space_group": "C2/m", "property": "electric field gradients and quadrupole couplings", "method": {"name": "r²SCAN+rVV10", "program": "dft", "known_error": "In our tests on 74 crystals, none a known magnet or with a U, 83 quadrupole couplings lay typically 10% from the measured ones, but small ones can be far off, and in four salts with nearly degenerate d orbitals Fe's Mössbauer splittings were mostly 1.6 to 3 times too large."}, "notes": ["The gradients are for atoms at rest. Vzz is the tensor's principal value of largest size. A coupling is the size of eQVzz/h, for the isotope's tabulated quadrupole moment Q (Stone, IAEA, INDC(NDS)-0833, 2021). A site's number counts its element's sites in the structure's order.", "Spin–orbit coupling is left out, which can move the gradients at and beside Tl and Yb. In our tests it moved some heavy elements' by next to nothing, and Bi's in Bi₂Se₃ by over half.", "We haven't compared a gradient at Tl1 and Tl2 with measurement, so the known error doesn't cover it.", "The gradients are those of the magnetic state, whose order, uneven filling of the orbitals or slight distortion can give a site a gradient or an asymmetry that the structure's symmetry forbids. Where it makes a site's atoms differ, the largest is given. An NQR line leaves out the hyperfine field of that order, which would split it.", "The remaining notes are on the crystal's structure and ground state.", "r²SCAN binds trivalent Yb too weakly, by about 0.6 eV for each Yb atom beyond its usual error, and divalent YbCl₂ by 0.4, in our tests against measurement. It also puts Yb's filled 4f levels too high, which narrows the gap of a compound of divalent Yb or closes it.", "Beside the open 4f shell of trivalent Ce, Eu or Yb, the gap in r²SCAN+rVV10 usually opens at the 4f levels, and was 4 to 8 times too narrow in our tests on five oxides.", "r²SCAN+rVV10 can choose the wrong magnetic order, or give one to a crystal that really has none."], "caution": "Some of these results are doubtful; see the notes after them.", "structure": {"cell": {"a": 20.666, "b": 6.599, "c": 9.117, "beta": 108.56}, "sites": [["Tl", "4i", 0.0128, 0, 0.2583], ["Tl", "4i", 0.317, 0, 0.6828], ["Yb", "4i", 0.3371, 0, 0.1591], ["P", "4i", 0.1649, 0, 0.0499], ["P", "4i", 0.4491, 0, 0.5174], ["S", "4i", 0.2215, 0, 0.9018], ["S", "4i", 0.2292, 0, 0.2726], ["S", "4i", 0.4703, 0, 0.7468], ["S", "8j", 0.1008, 0.2509, 0.5923], ["S", "8j", 0.1035, 0.2492, 0.0104]], "relaxed_in": "r²SCAN+rVV10", "starting_structure": "a guess, made by putting other elements into another crystal's structure, and relaxing or resizing it with learned potentials"}, "values": {"sites": {"Tl1": {"Vzz_1e21_V_per_m2": 9.25, "asymmetry": 0.78}, "Tl2": {"Vzz_1e21_V_per_m2": -11.5, "asymmetry": 0.08}, "Yb": {"Vzz_1e21_V_per_m2": null}, "P1": {"Vzz_1e21_V_per_m2": 0.76, "asymmetry": 0.63}, "P2": {"Vzz_1e21_V_per_m2": 0.8, "asymmetry": 0.96}, "S1": {"Vzz_1e21_V_per_m2": 17.1, "asymmetry": 0.06, "Vzz_axis": "towards a neighbouring P", "isotope": "33S", "quadrupole_coupling_size_MHz": 28.7, "highest_NQR_line_MHz": 14.4}, "S2": {"Vzz_1e21_V_per_m2": 16.6, "asymmetry": 0.1, "Vzz_axis": "towards a neighbouring P", "isotope": "33S", "quadrupole_coupling_size_MHz": 27.8, "highest_NQR_line_MHz": 13.9}, "S3": {"Vzz_1e21_V_per_m2": 15.6, "asymmetry": 0.28, "Vzz_axis": "towards a neighbouring P", "isotope": "33S", "quadrupole_coupling_size_MHz": 26.1, "highest_NQR_line_MHz": 13.2}, "S4": {"Vzz_1e21_V_per_m2": 16.4, "asymmetry": 0.12, "Vzz_axis": "towards a neighbouring P", "isotope": "33S", "quadrupole_coupling_size_MHz": 27.6, "highest_NQR_line_MHz": 13.8}, "S5": {"Vzz_1e21_V_per_m2": 16.6, "asymmetry": 0.08, "Vzz_axis": "towards a neighbouring P", "isotope": "33S", "quadrupole_coupling_size_MHz": 27.9, "highest_NQR_line_MHz": 14.0}}}, "ground_state": {"method": "r²SCAN+rVV10", "program": "dft", "energy_above_hull_meV_per_atom": 0, "magnetic_order": "antiferromagnetic", "kind_of_order_is_decided_in_this_method": false}, "notes_on_the_results": {"notes": ["In 10²¹ V/m², Vzz comes out as −13.6 (asymmetry 0.68) at Yb. That isn't given as a value, since the f shell may be partly filled, and this calculation can't be relied on for which of its orbitals are filled.", "Where the asymmetry is near 1, Vzz's sign and axis say little.", "The remaining notes are on the crystal's structure and ground state.", "The magnetic order is undecided, since the lowest states are too close to rank with confidence."]}, "run_times": {"this_property": ["r²SCAN+rVV10 single point with electric field gradients (24 atoms, 360 k-points, spin-polarised): 35 min on 16 vCPUs (Intel Xeon).", "r²SCAN+rVV10 single point with electric field gradients, 2 runs (24 atoms, 160 k-points, spin-polarised): 2.8 to 6.3 min each on 32 vCPUs.", "r²SCAN+rVV10 single point (24 atoms, 160 k-points, spin-polarised): 18 min on 16 vCPUs (Intel Xeon).", "Together these used 19 vCPU-hours."]}}